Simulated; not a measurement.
{"formula": "Pt3As2", "space_group": "C2/c", "property": "band gap", "method": {"name": "HSE06, without phonons or spin–orbit coupling, but for the values that name the coupling", "program": "dft", "known_error": "In our tests HSE06 closed several narrow gaps, of up to 0.3 eV, and an optical one of 0.75 eV. A zero can also be false where the real crystal has a lower symmetry."}, "values": {"band_gap_eV": 0.0, "band_gap_with_spin_orbit_eV": 0.0}, "structure": {"cell": {"a": 11.379, "b": 6.243, "c": 5.177, "beta": 111.33}, "sites": [["Pt", "4e", 0, 0.0771, 0.25], ["Pt", "8f", 0.1206, 0.4148, 0.0967], ["As", "8f", 0.155, 0.2052, 0.7095]], "relaxed_in": "r²SCAN", "starting_structure": "a calculated one from the Alexandria database"}, "ground_state": {"method": "r²SCAN", "program": "dft", "energy_above_hull_meV_per_atom": 46, "band_gap_eV": 0.0, "band_gap_with_spin_orbit_eV": 0.0, "magnetic_order": "none"}, "notes_on_the_results": {"notes": ["When HSE06 is made self-consistent with spin–orbit coupling, there is still no gap."]}, "run_times": {"this_property": ["HSE06 single point with band energies (10 atoms, 100 k-points, bands at 12 k-points): 56 s on 16 vCPUs (Intel Xeon).", "r²SCAN+SOC single point with band energies (10 atoms, 189 k-points, with a search for the band edges over many further k-points): 74 s on 16 vCPUs (Intel Xeon).", "HSE06+SOC single point with band energies (10 atoms, 100 k-points, bands at 4 k-points): 5.4 min on 32 vCPUs (Intel Xeon).", "Together these used 3.5 vCPU-hours."]}}